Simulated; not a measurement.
{"formula": "YMnAl11", "space_group": "C2/m", "property": "electric field gradients and quadrupole couplings", "method": {"name": "r²SCAN", "program": "dft", "known_error": "In our tests on 74 crystals, none a known magnet or with a U, 83 quadrupole couplings lay typically 10% from the measured ones, but small ones can be far off, and in four salts with nearly degenerate d orbitals Fe's Mössbauer splittings were mostly 1.6 to 3 times too large."}, "notes": ["The gradients are for atoms at rest. Vzz is the tensor's principal value of largest size. A coupling is the size of eQVzz/h, for the isotope's tabulated quadrupole moment Q (Stone, IAEA, INDC(NDS)-0833, 2021). A site's number counts its element's sites in the structure's order.", "The gradients are those of the magnetic state, whose order, uneven filling of the orbitals or slight distortion can give a site a gradient or an asymmetry that the structure's symmetry forbids. Where it makes a site's atoms differ, the largest is given. An NQR line leaves out the hyperfine field of that order, which would split it.", "The remaining notes are on the crystal's structure and ground state.", "r²SCAN can give a metal moments that are too large, or that the real one lacks, and can choose the wrong order."], "caution": "Some of these results are doubtful; see the notes after them.", "values": {"sites": {"Y": {"Vzz_1e21_V_per_m2": -2.35, "asymmetry": 0.63}, "Mn": {"Vzz_1e21_V_per_m2": 1.53, "asymmetry": 0.02, "isotope": "55Mn", "quadrupole_coupling_size_MHz": 12.2, "highest_NQR_line_MHz": 3.65}, "Al1": {"Vzz_1e21_V_per_m2": -2.53, "asymmetry": 0.31, "Vzz_axis": "towards a neighbouring Mn", "isotope": "27Al", "quadrupole_coupling_size_MHz": 8.96, "highest_NQR_line_MHz": 2.64}, "Al2": {"Vzz_1e21_V_per_m2": 1.03, "asymmetry": 0.72, "Vzz_axis": "at 80° to its shortest bond (to Al)", "isotope": "27Al", "quadrupole_coupling_size_MHz": 3.67, "highest_NQR_line_MHz": 1.02}, "Al3": {"Vzz_1e21_V_per_m2": 1.83, "asymmetry": 0.86, "Vzz_axis": "at 86° to its shortest bond (to Mn)", "isotope": "27Al", "quadrupole_coupling_size_MHz": 6.5, "highest_NQR_line_MHz": 1.76}, "Al4": {"Vzz_1e21_V_per_m2": -1.57, "asymmetry": 0.9, "Vzz_axis": "at 41° to its shortest bond (to Al)", "isotope": "27Al", "quadrupole_coupling_size_MHz": 5.55, "highest_NQR_line_MHz": 1.49}}}, "structure": {"cell": {"a": 5.184, "b": 12.727, "c": 7.026, "beta": 111.04}, "sites": [["Y", "2a", 0, 0, 0], ["Mn", "2d", 0, 0.5, 0.5], ["Al", "2c", 0, 0, 0.5], ["Al", "4e", 0.25, 0.25, 0], ["Al", "8j", 0.1052, 0.3922, 0.2242], ["Al", "8j", 0.1916, 0.1732, 0.3599]], "relaxed_in": "r²SCAN", "starting_structure": "a calculated one from the Alexandria database"}, "ground_state": {"method": "r²SCAN", "program": "dft", "energy_above_hull_meV_per_atom": 37, "magnetic_order": "antiferromagnetic"}, "notes_on_the_results": {"notes": ["By Löwdin's projections, Al1's p orbital along the axis of Vzz holds 0.84 electrons, and the two across it 0.72 each on average; Al3's p orbital along the axis of Vzz holds 0.69 electrons, and the two across it 0.76 each on average; Al4's p orbital along the axis of Vzz holds 0.77 electrons, and the two across it 0.66 each on average. These counts move charge from anions to cations, so they compare only between sites with like neighbours, and to about 0.03 electron. In our tests an imbalance of under 0.2 electron followed the gradient poorly.", "At Y and Mn, a coarser mesh of k-points may change the gradient by up to a quarter, or by 0.04 × 10²¹ V/m² where it is small.", "Where the asymmetry is near 1, Vzz's sign and axis say little."]}, "run_times": {"this_property": ["r²SCAN single point with electric field gradients, 2 runs (26 atoms, spin-polarised): 21 s (135 k-points) and 35 s (224 k-points) on 16 vCPUs (AMD EPYC).", "r²SCAN single point (26 atoms, 240 k-points, spin-polarised): 47 s on 16 vCPUs (AMD EPYC).", "Together these used 27 vCPU-minutes."]}}